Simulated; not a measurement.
{"material": "amorphous SiO₂/largely crystalline HfO₂ with an oxide layer of 75% Mg and 25% W", "family": "dipole layers between amorphous silica and largely crystalline hafnia", "design": {"dopant": "Mg", "codopant": "W", "share": 25}, "added_cations_1e14_per_cm2": {"Mg": 5.44, "W": 1.81}, "method": "Learned potentials made this structure. NEP89 quenched the two films, and PET-MAD relaxed them, and then, with every mass set to 25 u, melted the middle of the stack at 5000 K, held it at 3200 K for 4.5 ps, cooled it to 1400 K in 9 ps and then to 100 K, and relaxed it. r²SCAN at 500 eV (PAW, Γ point, dipole correction) then relaxed it for up to 12 steps, towards 0.12 eV/Å. Atoms tagged 0 stayed where the potentials put them, and those tagged 2 moved as one body. The undoped stacks' and crystalline oxides' values were calculated beforehand in the DFT code, with the same PAW files. A threshold shift is the vacuum step of a blank, which is the same stack with a layer of HfO₂, less this stack's.", "check_against_measurements": "This method missed its check: for six elements, differences between mean shifts were 0.32 V off, where 0.25 was allowed and predicting no change gives 0.44. That supports a large change's direction, and not its size. The other quantities are unchecked. No measured shift was compared for W.", "limits": "There is no silicon channel, gate metal or fixed charge, and the layer was put at the interface by hand. The potentials have no explicit long-range electrostatics. PET-MAD's energies favour large dipoles more than r²SCAN's do, so it probably exaggerates differences between layers. The slab's free faces can set its gap. The melt's height is fixed by an assumed volume for each oxide, which the added thickness mostly repeats.", "note": "This is one small glass. Its step scatters from glass to glass by 0.6 to 1.2 V, depending on the layer, so only the mean of many is a prediction. A state's shares are as the DFT code divides it among the atoms, and another division would give other shares.", "zero_of_the_shifts": "The blank only adds HfO₂ to HfO₂, which should shift nothing, yet its vacuum step lies 0.26 ± 0.05 V from that of the stack with no layer, for an unknown cause. So the zero of these shifts is unsure by about that much, and those from the blank were mostly more negative than the measured ones. This layer's mean shift is negative from the blank and positive from the stack with no layer, so the calculation doesn't show which way it moves a threshold.", "threshold_shift_of_all_cells_V": {"mean": -0.252, "standard_error": 0.067, "cells": 127, "mean_from_the_stack_with_no_layer": 0.016}, "r2SCAN": {"vacuum_step_hafnia_less_silica_eV": -1.822, "slab_gap_eV": 2.32, "highest_filled_state_shares": {"O": 0.94, "Si": 0.04, "Hf": 0.0, "Mg": 0.02, "W": 0.0}, "lowest_empty_state_shares": {"O": 0.41, "Si": 0.0, "Hf": 0.04, "Mg": 0.02, "W": 0.53}, "threshold_shift_V": -0.0, "largest_force_left_eV_per_angstrom": 0.083, "dopants": {"Mg": {"effective_coordination_number": 4.17, "oxygen_bond_angstrom": 1.989, "share_of_its_oxygens_on_Si": 0.29, "share_of_its_oxygens_on_Hf": 0.58}, "W": {"effective_coordination_number": 4.5, "oxygen_bond_angstrom": 1.832, "share_of_its_oxygens_on_Si": 0.2, "share_of_its_oxygens_on_Hf": 0.5}}, "Si_O_Si_bridges": 45, "oxygens_on_one_Si": 7, "O_O_bonds": 0}, "structure_from_the_learned_potentials": {"cell_angstrom": [10.5, 10.5, 28.0], "elements": "O O Si O O O O O O Si Si Si Si O O Si O Si O O O Si Si O O Si O O Si O O O O Si O Si Si O O Si O O O O O O O O Si O O O Si O O O O Si Si Si Si O Si Si O O O O O Si O O Hf O O Hf O Hf Hf O O O Hf Hf O O Hf O Hf O Hf O O O Hf O Hf O O O O O Hf O O O O O O O O O O O O O O O O Hf O O Hf Hf O O O Hf O O Hf Hf O O O Hf O O Hf Hf O Hf Hf Hf Mg O O O Mg Mg O O O O O O O O Mg W Mg Mg W O", "tags": "11001001010010001110111011101010100111100110100101100101011000010011101021212121212121112222221211111221222211121111211111121122221122221221212211111111111111111111", "positions_angstrom": [[10.359, 8.955, 11.951], [4.66, 8.706, 9.688], [0.344, 5.976, 5.952], [9.718, 9.804, 5.14], [4.956, 2.283, 9.968], [4.152, 6.838, 7.639], [7.251, 0.693, 5.024], [1.236, 6.821, 11.22], [0.529, 8.757, 7.259], [5.657, 9.688, 10.532], [0.458, 9.596, 8.631], [3.5, 6.407, 6.212], [2.485, 3.529, 10.977], [6.832, 5.11, 6.502], [0.654, 3.058, 7.683], [5.507, 4.121, 6.37], [6.745, 10.367, 9.523], [6.861, 7.541, 12.268], [7.969, 5.39, 9.021], [6.113, 8.684, 7.644], [3.014, 1.891, 8.09], [4.054, 2.944, 8.782], [8.19, 5.466, 10.635], [4.323, 5.068, 5.755], [1.349, 4.197, 11.923], [4.371, 5.792, 12.497], [3.177, 0.546, 15.549], [5.189, 3.599, 7.878], [1.432, 1.982, 8.61], [5.562, 2.706, 5.498], [5.304, 4.902, 13.607], [8.28, 10.356, 7.228], [5.836, 2.498, 12.497], [6.818, 10.139, 7.911], [4.544, 0.043, 5.108], [3.089, 8.318, 13.469], [4.754, 1.842, 11.485], [4.852, 0.232, 11.467], [9.528, 9.282, 9.25], [5.759, 1.071, 5.662], [3.595, 9.379, 7.259], [3.092, 4.027, 9.496], [7.194, 4.567, 11.62], [9.48, 6.137, 6.881], [2.001, 8.519, 14.692], [8.721, 3.647, 7.232], [3.735, 7.748, 5.25], [1.561, 9.066, 9.743], [0.486, 8.895, 5.625], [1.472, 2.356, 10.189], [7.908, 7.024, 11.086], [1.92, 6.02, 6.429], [4.563, 8.34, 8.063], [9.672, 5.189, 11.165], [1.916, 9.595, 5.18], [7.338, 3.718, 14.326], [0.292, 7.362, 5.055], [1.189, 8.48, 11.229], [6.569, 3.876, 12.965], [8.717, 0.44, 5.756], [3.476, 9.358, 5.63], [0.119, 4.393, 5.473], [10.071, 3.192, 6.467], [0.519, 5.587, 11.996], [9.642, 1.796, 5.755], [0.574, 0.648, 8.255], [2.517, 8.938, 12.129], [3.37, 6.734, 13.354], [3.245, 2.26, 12.007], [8.234, 5.179, 7.369], [7.47, 7.544, 13.707], [5.866, 0.78, 7.258], [6.551, 5.84, 21.449], [2.885, 3.517, 14.738], [4.803, 6.953, 21.158], [4.505, 4.461, 15.543], [6.55, 4.467, 22.921], [4.9, 4.259, 18.828], [1.304, 3.176, 22.549], [6.618, 5.494, 19.337], [3.053, 4.467, 22.92], [6.617, 0.313, 19.311], [8.303, 8.426, 22.545], [3.045, 1.616, 17.556], [1.305, 9.681, 20.962], [10.392, 3.547, 15.228], [6.717, 1.414, 17.532], [8.283, 2.685, 17.198], [3.051, 5.84, 21.446], [3.052, 9.717, 22.921], [10.052, 0.593, 21.445], [10.052, 4.469, 22.922], [3.053, 2.026, 22.975], [6.553, 7.276, 22.974], [1.169, 9.398, 18.907], [1.304, 4.431, 20.965], [9.989, 6.748, 17.767], [10.058, 5.548, 19.344], [5.172, 5.553, 17.183], [4.861, 0.301, 17.501], [3.727, 4.682, 11.632], [8.301, 4.431, 20.966], [8.303, 3.176, 22.548], [9.983, 8.223, 19.186], [10.053, 2.028, 22.973], [3.052, 7.276, 22.971], [4.803, 1.704, 21.158], [10.053, 7.279, 22.973], [1.035, 5.379, 17.156], [8.418, 7.88, 17.19], [8.458, 5.322, 17.211], [8.301, 9.681, 20.961], [2.882, 0.33, 19.163], [10.096, 0.248, 19.302], [6.377, 8.29, 18.8], [1.031, 0.059, 17.067], [8.302, 6.955, 21.157], [6.252, 8.692, 15.879], [4.377, 9.172, 14.007], [1.274, 4.772, 15.06], [3.996, 8.57, 16.919], [10.023, 3.068, 19.128], [8.286, 4.074, 18.855], [6.552, 0.59, 21.448], [3.187, 3.062, 19.029], [3.052, 5.582, 19.094], [10.052, 9.719, 22.914], [1.304, 8.426, 22.545], [4.802, 9.678, 20.964], [1.304, 1.708, 21.158], [8.222, 9.355, 18.83], [1.27, 4.034, 18.832], [4.803, 4.429, 20.963], [6.553, 2.026, 22.974], [6.553, 9.717, 22.92], [4.803, 8.424, 22.547], [3.106, 5.827, 15.78], [8.302, 1.707, 21.157], [3.052, 0.59, 21.449], [2.889, 6.896, 17.524], [1.302, 6.956, 21.156], [4.689, 9.325, 18.916], [10.052, 5.841, 21.449], [4.803, 3.175, 22.547], [8.091, 8.459, 15.284], [6.035, 0.764, 15.46], [8.256, 0.14, 17.315], [1.165, 7.94, 17.3], [8.613, 3.889, 15.698], [9.99, 1.577, 17.768], [1.334, 2.566, 17.392], [9.882, 9.296, 15.188], [0.437, 5.856, 13.604], [6.471, 2.967, 18.913], [4.664, 2.965, 16.923], [5.452, 6.831, 11.91], [6.728, 9.057, 11.625], [0.956, 0.742, 14.165], [2.632, 1.773, 13.914], [4.934, 9.862, 15.675], [6.786, 6.69, 17.692], [8.794, 8.954, 10.875], [0.996, 9.936, 15.32], [2.979, 8.238, 19.184]]}, "structure_after_r2SCAN": {"cell_angstrom": [10.5, 10.5, 28.0], "elements": "O O Si O O O O O O Si Si Si Si O O Si O Si O O O Si Si O O Si O O Si O O O O Si O Si Si O O Si O O O O O O O O Si O O O Si O O O O Si Si Si Si O Si Si O O O O O Si O O Hf O O Hf O Hf Hf O O O Hf Hf O O Hf O Hf O Hf O O O Hf O Hf O O O O O Hf O O O O O O O O O O O O O O O O Hf O O Hf Hf O O O Hf O O Hf Hf O O O Hf O O Hf Hf O Hf Hf Hf Mg O O O Mg Mg O O O O O O O O Mg W Mg Mg W O", "tags": "11001001010010001110111011101010100111100110100101100101011000010011101021212121212121112222221211111221222211121111211111121122221122221221212211111111111111111111", "positions_angstrom": [[10.408, 8.876, 11.923], [4.657, 8.666, 9.686], [0.344, 5.976, 5.952], [9.718, 9.804, 5.14], [4.899, 2.164, 9.876], [4.152, 6.838, 7.639], [7.251, 0.693, 5.024], [1.219, 6.759, 11.066], [0.529, 8.757, 7.259], [5.68, 9.623, 10.518], [0.458, 9.596, 8.631], [3.5, 6.407, 6.212], [2.5, 3.431, 10.906], [6.832, 5.11, 6.502], [0.654, 3.058, 7.683], [5.507, 4.121, 6.37], [6.751, 10.343, 9.527], [6.854, 7.382, 12.153], [7.943, 5.355, 8.998], [6.113, 8.684, 7.644], [2.995, 1.842, 8.017], [4.029, 2.895, 8.71], [8.249, 5.367, 10.586], [4.323, 5.068, 5.755], [1.463, 4.194, 11.931], [4.417, 5.638, 12.273], [3.125, 0.236, 15.289], [5.189, 3.599, 7.878], [1.431, 1.97, 8.577], [5.562, 2.706, 5.498], [5.32, 4.827, 13.437], [8.28, 10.356, 7.228], [5.836, 2.412, 12.377], [6.818, 10.139, 7.911], [4.544, 0.043, 5.108], [3.1, 8.1, 13.263], [4.737, 1.744, 11.399], [4.89, 0.143, 11.479], [9.54, 9.274, 9.268], [5.759, 1.071, 5.662], [3.595, 9.379, 7.259], [3.017, 3.956, 9.392], [7.296, 4.458, 11.603], [9.48, 6.137, 6.881], [2.011, 8.235, 14.479], [8.721, 3.647, 7.232], [3.735, 7.748, 5.25], [1.588, 9.049, 9.681], [0.486, 8.895, 5.625], [1.438, 2.311, 10.169], [8.01, 6.918, 11.065], [1.92, 6.02, 6.429], [4.563, 8.34, 8.063], [9.754, 5.032, 10.997], [1.916, 9.595, 5.18], [7.151, 3.534, 14.33], [0.292, 7.362, 5.055], [1.202, 8.415, 11.13], [6.56, 3.766, 12.88], [8.717, 0.44, 5.756], [3.476, 9.358, 5.63], [0.119, 4.393, 5.473], [10.071, 3.192, 6.467], [0.531, 5.535, 11.872], [9.642, 1.796, 5.755], [0.574, 0.648, 8.255], [2.554, 8.848, 11.986], [3.323, 6.526, 13.041], [3.217, 2.114, 11.901], [8.234, 5.179, 7.369], [7.367, 7.296, 13.621], [5.866, 0.78, 7.258], [6.502, 5.393, 21.177], [2.891, 3.24, 14.499], [4.753, 6.507, 20.886], [4.491, 4.174, 15.296], [6.5, 4.02, 22.649], [4.833, 3.86, 18.554], [1.254, 2.73, 22.277], [6.576, 5.06, 19.075], [3.004, 4.02, 22.648], [6.603, -0.108, 19.032], [8.253, 7.98, 22.273], [2.998, 1.262, 17.327], [1.256, 9.235, 20.69], [10.385, 3.292, 14.818], [6.726, 1.008, 17.254], [8.314, 2.256, 16.941], [3.002, 5.393, 21.175], [3.002, 9.27, 22.649], [10.003, 0.147, 21.173], [10.003, 4.023, 22.65], [3.003, 1.58, 22.704], [6.503, 6.829, 22.702], [1.147, 8.974, 18.639], [1.254, 3.984, 20.693], [9.974, 6.338, 17.503], [10.043, 5.132, 19.07], [5.065, 5.263, 16.976], [4.811, 0.008, 17.287], [3.852, 4.444, 11.467], [8.251, 3.985, 20.694], [8.253, 2.729, 22.277], [9.951, 7.799, 18.923], [10.003, 1.581, 22.701], [3.002, 6.829, 22.7], [4.753, 1.258, 20.887], [10.003, 6.832, 22.701], [1.018, 4.979, 16.85], [8.372, 7.455, 16.961], [8.436, 4.905, 16.982], [8.251, 9.234, 20.689], [2.826, -0.085, 18.909], [10.045, -0.185, 19.035], [6.33, 7.877, 18.55], [1.012, -0.331, 16.825], [8.252, 6.509, 20.886], [6.238, 8.511, 15.725], [4.441, 8.85, 13.782], [1.271, 4.52, 14.713], [3.944, 8.28, 16.66], [9.991, 2.65, 18.889], [8.253, 3.643, 18.595], [6.502, 0.144, 21.176], [3.114, 2.645, 18.82], [2.986, 5.163, 18.823], [10.002, 9.273, 22.643], [1.254, 7.98, 22.273], [4.752, 9.231, 20.692], [1.254, 1.261, 20.886], [8.188, 8.93, 18.562], [1.222, 3.641, 18.553], [4.754, 3.982, 20.691], [6.504, 1.579, 22.703], [6.503, 9.27, 22.648], [4.753, 7.977, 22.275], [3.095, 5.564, 15.456], [8.252, 1.26, 20.885], [3.002, 0.144, 21.177], [2.899, 6.518, 17.259], [1.252, 6.509, 20.884], [4.662, 8.948, 18.637], [10.002, 5.395, 21.177], [4.754, 2.728, 22.275], [8.062, 8.218, 15.157], [5.957, 0.538, 15.238], [8.226, -0.306, 17.018], [1.153, 7.531, 17.064], [8.644, 3.524, 15.486], [9.981, 1.16, 17.537], [1.277, 2.187, 17.112], [9.857, 8.954, 14.952], [0.349, 5.812, 13.462], [6.428, 2.562, 18.598], [4.533, 2.691, 16.7], [5.486, 6.667, 11.657], [6.748, 8.923, 11.571], [0.865, 0.487, 13.966], [2.537, 1.505, 13.72], [4.882, 9.6, 15.45], [6.761, 6.265, 17.471], [8.813, 8.899, 10.887], [0.953, 9.629, 15.054], [2.982, 7.824, 18.927]]}, "run_times": ["melt and quench of 2 cells with the learned potential PET-MAD, 64 runs (164 atoms): 1,999 to 5,488 s each on 4 vCPUs (AMD EPYC, Intel Xeon).", "r²SCAN relaxation, 128 runs (164 atoms): 104 to 896 s each on 16 vCPUs (AMD EPYC, Intel Xeon).", "HSE06 single point, 4 runs (164 atoms): 408 to 715 s each on 16 vCPUs (AMD EPYC, Intel Xeon)."]}